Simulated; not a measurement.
{"formula": "NaTlBeF4", "space_group": "P2_1/m", "property": "Bader charges", "method": {"name": "r²SCAN+rVV10, with Bader's analysis of the density", "program": "our DFT code", "known_error": "In our tests on over 100 crystals, our DFT code's and VASP's mean charges of an element differed by 0.01 e in the median, and by about 0.3 e at most, in perchlorates, where our DFT code's match a calculation with all the electrons."}, "notes": ["A Bader charge is not an oxidation state: in a salt it's usually smaller, and in an alloy it also counts how the atoms share the space.", "Our own script averages the atoms' charges, and gives any maximum of the density on a bond between two like atoms of a non-metal or metalloid to those atoms.", "The values leave out spin–orbit coupling.", "The remaining notes are on the crystal's structure and ground state.", "Without spin–orbit coupling, the gap in r²SCAN+rVV10 of a halide of Tl or Pb is typically about 10% too narrow.", "With spin–orbit coupling a gap in r²SCAN+rVV10 is usually too narrow, so it needn't be nearer the real one than the gap without."], "structure": {"cell": {"a": 4.958, "b": 5.361, "c": 7.309, "beta": 100.31}, "sites": [["Na", "2e", 0.1893, 0.25, 0.4777], ["Tl", "2e", 0.7889, 0.25, 0.885], ["Be", "2e", 0.6642, 0.25, 0.3147], ["F", "2e", 0.3721, 0.25, 0.2024], ["F", "2e", 0.6499, 0.25, 0.5273], ["F", "4f", 0.168, 0.5166, 0.718]], "relaxed_in": "r²SCAN+rVV10", "starting_structure": "a calculated one from the Alexandria database"}, "values": {"mean_charges_e": {"Na": 0.9, "Tl": 0.89, "Be": 1.77, "F": -0.89}, "mean_basin_volumes_Å3": {"Na": 7.8, "Tl": 27.7, "Be": 1.3, "F": 14.7}}, "ground_state": {"method": "r²SCAN+rVV10", "program": "our DFT code", "energy_above_hull_meV_per_atom": 14, "magnetic_order": "none"}, "run_times": {"this_property": ["Our DFT code, r²SCAN+rVV10 single point with Bader charges (14 atoms, 192 k-points): 10 s on 16 vCPUs (Intel Xeon)."]}}